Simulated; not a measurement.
{"formula": "CaMn(HAsO4)2·2H2O", "space_group": "P-1", "property": "Bader charges", "method": {"name": "r²SCAN+U+rVV10 (U = 1.7 eV on Mn), with Bader's analysis of the density", "program": "our DFT code", "known_error": "In our tests on over 100 crystals, our DFT code's and VASP's mean charges of an element differed by 0.01 e in the median, and by about 0.3 e at most, in perchlorates, where our DFT code's match a calculation with all the electrons."}, "notes": ["Sites are numbered by element in the order of the structure's list, and are given only where an element's atoms differ by 0.05 e or more.", "A Bader charge is not an oxidation state: in a salt it's usually smaller, and in an alloy it also counts how the atoms share the space.", "Our own script averages the atoms' charges, and gives any maximum of the density on a bond between two like atoms of a non-metal or metalloid to those atoms.", "The remaining notes are on the crystal's structure and ground state.", "In our tests on oxides of divalent Mn or Ni, the gap in r²SCAN with a U was mostly too narrow, by up to 1.8 eV.", "r²SCAN+U+rVV10 can choose the wrong magnetic order, or give one to a crystal that really has none."], "values": {"mean_charges_e": {"Ca": 1.66, "Mn": 1.6, "H": 0.64, "As": 2.83, "O": -1.27}, "charges_of_unlike_sites_e": {"O1": -1.29, "O2": -1.26, "O3": -1.27, "O4": -1.29, "O5": -1.26, "O6": -1.26, "O7": -1.3, "O8": -1.29, "O9": -1.22, "O10": -1.29}, "mean_basin_volumes_Å3": {"Ca": 12.1, "Mn": 10.2, "H": 1.8, "As": 7.7, "O": 16.6}}, "structure": {"cell": {"a": 6.938, "b": 7.566, "c": 8.389, "alpha": 83.77, "beta": 82.16, "gamma": 81.4}, "sites": [["Ca", "2i", 0.1297, 0.393, 0.1711], ["Mn", "2i", 0.3348, 0.6545, 0.4228], ["H", "2i", 0.1483, 0.1048, 0.9444], ["H", "2i", 0.2432, -0.0336, 0.6857], ["H", "2i", 0.2213, 0.0175, 0.104], ["H", "2i", 0.2924, 1.0176, 0.341], ["H", "2i", 0.4245, 0.716, 0.0524], ["H", "2i", 0.5013, 0.9267, 0.2643], ["As", "2i", 0.1662, 0.2696, 0.5799], ["As", "2i", 0.3654, 0.6324, 0.8185], ["O", "2i", 0.0546, 0.6291, 0.3456], ["O", "2i", 0.1365, 0.1196, 0.0593], ["O", "2i", 0.1602, 0.1925, 0.402], ["O", "2i", 0.1799, 0.5276, 0.9102], ["O", "2i", 0.2333, 0.092, 0.7214], ["O", "2i", 0.3072, 0.765, 0.6534], ["O", "2i", 0.341, 0.403, 0.5729], ["O", "2i", 0.3627, 0.9101, 0.2867], ["O", "2i", 0.4166, 0.7836, 0.9462], ["O", "2i", 0.4222, 0.5092, 0.205]], "relaxed_in": "r²SCAN+U+rVV10 (U = 1.7 eV on Mn)", "starting_structure": "a measured one from the Crystallography Open Database"}, "ground_state": {"method": "r²SCAN+U+rVV10", "program": "our DFT code", "energy_above_hull_meV_per_atom": 10, "magnetic_order": "antiferromagnetic"}, "run_times": {"this_property": ["Our DFT code, r²SCAN+U+rVV10 single point with Bader charges (80 atoms, 48 k-points, spin-polarised): 3.5 min on 16 vCPUs (AMD EPYC)."]}}